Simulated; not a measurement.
{"series": "Ions by the loss of Cl from M(CH2tBu)Cl3, in the gas", "what_changes": "the central atom, M", "about": "These values are gathered from the members' own records, and the series may have further members that aren't given here. A pair of members is compared in the methods that have both. The methods disagree on it if two put it in opposite orders, each by more than any stated margin, and it's otherwise too close to tell if one is within that margin. Signs are counted likewise. A percentage is null where the mean size is within the margin. Agreement between methods doesn't show that they're right.", "quantities": [{"quantity": "the threshold at 0 K of dissociative attachment, with the electron on what is lost, in eV", "methods_and_checks": ["A threshold is the least energy that an electron has to bring for the parts at rest, with no barrier or resonance calculated, and a negative one means that the step gives out energy. Single points in PySCF, in a triple-zeta basis with diffuse functions (quadruple zeta for CCSD(T)), on ωB97X-D3(BJ) structures, with a shared spin–orbit shift and, unless the value is vertical, zero-point energy. A member may never have been made. Each ion has the lowest form that any start reached. Other isomers weren't searched for, and may lie lower. Thresholds of attachment aren't checked against measurements."], "members": [{"member": "e⁻ + Ti(CH2tBu)Cl3 → Ti(CH2tBu)Cl2 + Cl⁻", "note": "Ti(CH2tBu)Cl2 has 1 further Ti–C contact at a bonding distance (2.52 Å).", "ωB97M-V": 0.47, "PBE0-D3(BJ)": 0.65, "r²SCAN-D4": 0.96, "B2GP-PLYP-D3(BJ)": 0.88}, {"member": "e⁻ + Zr(CH2tBu)Cl3 → Zr(CH2tBu)Cl2 + Cl⁻", "ωB97M-V": 1.52, "PBE0-D3(BJ)": 1.56, "r²SCAN-D4": 1.56, "B2GP-PLYP-D3(BJ)": 1.67}, {"member": "e⁻ + Hf(CH2tBu)Cl3 → Hf(CH2tBu)Cl2 + Cl⁻", "ωB97M-V": 1.82, "PBE0-D3(BJ)": 1.82, "r²SCAN-D4": 1.82, "B2GP-PLYP-D3(BJ)": 1.93}, {"member": "e⁻ + Si(CH2tBu)Cl3 → Si(CH2tBu)Cl2 + Cl⁻", "ωB97M-V": 1.24, "PBE0-D3(BJ)": 1.1, "r²SCAN-D4": 1.04, "B2GP-PLYP-D3(BJ)": 1.16, "CCSD(T)": 1.22}, {"member": "e⁻ + Ge(CH2tBu)Cl3 → Ge(CH2tBu)Cl2 + Cl⁻", "ωB97M-V": 0.38, "PBE0-D3(BJ)": 0.38, "r²SCAN-D4": 0.3, "B2GP-PLYP-D3(BJ)": 0.44}, {"member": "e⁻ + Sn(CH2tBu)Cl3 → Sn(CH2tBu)Cl2 + Cl⁻", "ωB97M-V": 0.19, "PBE0-D3(BJ)": 0.17, "r²SCAN-D4": 0.09, "B2GP-PLYP-D3(BJ)": 0.19}], "agreement": {"margin": 0.05, "all methods": {"on_each_member's_sign": {"agree": 6, "disagree": 0}, "on_each_pair's_order": {"agree": 15, "disagree": 0}}, "PBE0-D3(BJ) against ωB97M-V": {"on_each_member's_sign": {"agree": 6, "disagree": 0}, "on_each_pair's_order": {"agree": 15, "disagree": 0}, "mean_difference": 0.01, "mean_absolute_difference_as_percent_of_the_mean_size": 6.8, "mean_absolute_difference_in_changes_between_members_as_percent_of_their_mean_size": 14.4}, "r²SCAN-D4 against ωB97M-V": {"on_each_member's_sign": {"agree": 6, "disagree": 0}, "on_each_pair's_order": {"agree": 15, "disagree": 0}, "mean_difference": 0.025, "mean_absolute_difference_as_percent_of_the_mean_size": 16.2, "mean_absolute_difference_in_changes_between_members_as_percent_of_their_mean_size": 32.0}, "B2GP-PLYP-D3(BJ) against ωB97M-V": {"on_each_member's_sign": {"agree": 6, "disagree": 0}, "on_each_pair's_order": {"agree": 15, "disagree": 0}, "mean_difference": 0.108, "mean_absolute_difference_as_percent_of_the_mean_size": 14.4, "mean_absolute_difference_in_changes_between_members_as_percent_of_their_mean_size": 23.9}}}, {"quantity": "the threshold at 0 K of dissociative ionisation, in eV", "methods_and_checks": ["A threshold is the least energy that an electron has to bring for the parts at rest, with no barrier or resonance calculated, and a negative one means that the step gives out energy. Single points in PySCF, in a triple-zeta basis with diffuse functions (quadruple zeta for CCSD(T)), on ωB97X-D3(BJ) structures, with a shared spin–orbit shift and, unless the value is vertical, zero-point energy. A member may never have been made. Each ion has the lowest form that any start reached. Other isomers weren't searched for, and may lie lower. The check that follows covers only the members that are marked as within it. On 16 measured thresholds of dissociative ionisation (of halomethanes, three hydrides and three carbonyls), ωB97M-V is off by a mean of 0.25 eV (2.1%), which passes the limit of 3% that was set beforehand, as do its trends."], "members": [{"member": "e⁻ + Ti(CH2tBu)Cl3 → Ti(CH2tBu)Cl2⁺ (rearranged) + Cl + 2 e⁻", "note": "Ti(CH2tBu)Cl2⁺ has 1 new Ti–C contact at a bonding distance (2.41 Å). So this value isn't comparable with an intact ion's.", "ωB97M-V": 11.19, "PBE0-D3(BJ)": 11.12, "r²SCAN-D4": 11.2, "B2GP-PLYP-D3(BJ)": 11.16}, {"member": "e⁻ + Zr(CH2tBu)Cl3 → Zr(CH2tBu)Cl2⁺ (rearranged) + Cl + 2 e⁻", "note": "Zr(CH2tBu)Cl2⁺ has 2 new Zr–C contacts at a bonding distance (2.47, 2.48 Å). So this value isn't comparable with an intact ion's.", "ωB97M-V": 11.38, "PBE0-D3(BJ)": 11.29, "r²SCAN-D4": 11.35, "B2GP-PLYP-D3(BJ)": 11.34}, {"member": "e⁻ + Hf(CH2tBu)Cl3 → Hf(CH2tBu)Cl2⁺ (rearranged) + Cl + 2 e⁻", "note": "Hf(CH2tBu)Cl2⁺ has 3 new Hf–C contacts at a bonding distance (2.45, 2.62, 2.66 Å) and 2 new Hf–H contacts at a bonding distance (2.25, 2.27 Å). So this value isn't comparable with an intact ion's.", "ωB97M-V": 11.54, "PBE0-D3(BJ)": 11.44, "r²SCAN-D4": 11.48, "B2GP-PLYP-D3(BJ)": 11.48}, {"member": "e⁻ + Si(CH2tBu)Cl3 → Si(CH2tBu)Cl2⁺ + Cl + 2 e⁻", "ωB97M-V": 11.56, "PBE0-D3(BJ)": 11.5, "r²SCAN-D4": 11.55, "B2GP-PLYP-D3(BJ)": 11.52, "CCSD(T)": 11.63}, {"member": "e⁻ + Ge(CH2tBu)Cl3 → Ge(CH2tBu)Cl2⁺ + Cl + 2 e⁻", "ωB97M-V": 11.23, "PBE0-D3(BJ)": 11.16, "r²SCAN-D4": 11.2, "B2GP-PLYP-D3(BJ)": 11.19}, {"member": "e⁻ + Sn(CH2tBu)Cl3 → Sn(CH2tBu)Cl2⁺ + Cl + 2 e⁻", "ωB97M-V": 11.12, "PBE0-D3(BJ)": 11.03, "r²SCAN-D4": 11.06, "B2GP-PLYP-D3(BJ)": 11.04}], "agreement": {"margin": 0.05, "all methods": {"on_each_member's_sign": {"agree": 6, "disagree": 0}, "on_each_pair's_order": {"agree": 13, "disagree": 0, "too_close_to_tell": 2}}, "PBE0-D3(BJ) against ωB97M-V": {"on_each_member's_sign": {"agree": 6, "disagree": 0}, "on_each_pair's_order": {"agree": 13, "disagree": 0, "too_close_to_tell": 2}, "mean_difference": -0.08, "mean_absolute_difference_as_percent_of_the_mean_size": 0.7, "mean_absolute_difference_in_changes_between_members_as_percent_of_their_mean_size": 8.2}, "r²SCAN-D4 against ωB97M-V": {"on_each_member's_sign": {"agree": 6, "disagree": 0}, "on_each_pair's_order": {"agree": 13, "disagree": 0, "too_close_to_tell": 2}, "mean_difference": -0.03, "mean_absolute_difference_as_percent_of_the_mean_size": 0.3, "mean_absolute_difference_in_changes_between_members_as_percent_of_their_mean_size": 14.7}, "B2GP-PLYP-D3(BJ) against ωB97M-V": {"on_each_member's_sign": {"agree": 6, "disagree": 0}, "on_each_pair's_order": {"agree": 13, "disagree": 0, "too_close_to_tell": 2}, "mean_difference": -0.0483, "mean_absolute_difference_as_percent_of_the_mean_size": 0.4, "mean_absolute_difference_in_changes_between_members_as_percent_of_their_mean_size": 9.1}}}, {"quantity": "the threshold at 0 K of dissociative attachment, with the electron on what remains, in eV", "methods_and_checks": ["A threshold is the least energy that an electron has to bring for the parts at rest, with no barrier or resonance calculated, and a negative one means that the step gives out energy. Single points in PySCF, in a triple-zeta basis with diffuse functions (quadruple zeta for CCSD(T)), on ωB97X-D3(BJ) structures, with a shared spin–orbit shift and, unless the value is vertical, zero-point energy. A member may never have been made. Each ion has the lowest form that any start reached. Other isomers weren't searched for, and may lie lower. Thresholds of attachment aren't checked against measurements."], "members": [{"member": "e⁻ + Ti(CH2tBu)Cl3 → Ti(CH2tBu)Cl2⁻ (rearranged) + Cl", "note": "Ti(CH2tBu)Cl2⁻ has 1 stretched or broken Ti–C bond (3.60 Å). So this value isn't comparable with an intact ion's.", "ωB97M-V": 2.38, "PBE0-D3(BJ)": 2.62, "r²SCAN-D4": 3.05, "B2GP-PLYP-D3(BJ)": 2.86}, {"member": "e⁻ + Zr(CH2tBu)Cl3 → Zr(CH2tBu)Cl2⁻ + Cl", "note": "The methods disagree on the spin of Zr(CH2tBu)Cl2⁻: the triplet is lower in PBE0-D3(BJ), by up to 0.02 eV. The relaxed Zr(CH2tBu)Cl2⁻ is taken as the singlet in every method.", "ωB97M-V": 3.98, "PBE0-D3(BJ)": 4.07, "r²SCAN-D4": 4.1, "B2GP-PLYP-D3(BJ)": 4.1}, {"member": "e⁻ + Hf(CH2tBu)Cl3 → Hf(CH2tBu)Cl2⁻ + Cl", "ωB97M-V": 4.35, "PBE0-D3(BJ)": 4.42, "r²SCAN-D4": 4.52, "B2GP-PLYP-D3(BJ)": 4.37}, {"member": "e⁻ + Si(CH2tBu)Cl3 → Si(CH2tBu)Cl2⁻ + Cl", "ωB97M-V": 2.51, "PBE0-D3(BJ)": 2.55, "r²SCAN-D4": 2.6, "B2GP-PLYP-D3(BJ)": 2.53, "CCSD(T)": 2.49}, {"member": "e⁻ + Ge(CH2tBu)Cl3 → Ge(CH2tBu)Cl2⁻ + Cl", "ωB97M-V": 1.08, "PBE0-D3(BJ)": 1.18, "r²SCAN-D4": 1.15, "B2GP-PLYP-D3(BJ)": 1.13}, {"member": "e⁻ + Sn(CH2tBu)Cl3 → Sn(CH2tBu)Cl2⁻ + Cl", "ωB97M-V": 0.69, "PBE0-D3(BJ)": 0.74, "r²SCAN-D4": 0.72, "B2GP-PLYP-D3(BJ)": 0.62}], "agreement": {"margin": 0.05, "all methods": {"on_each_member's_sign": {"agree": 6, "disagree": 0}, "on_each_pair's_order": {"agree": 14, "disagree": 1}}, "PBE0-D3(BJ) against ωB97M-V": {"on_each_member's_sign": {"agree": 6, "disagree": 0}, "on_each_pair's_order": {"agree": 14, "disagree": 1}, "mean_difference": 0.0983, "mean_absolute_difference_as_percent_of_the_mean_size": 3.9, "mean_absolute_difference_in_changes_between_members_as_percent_of_their_mean_size": 4.3}, "r²SCAN-D4 against ωB97M-V": {"on_each_member's_sign": {"agree": 6, "disagree": 0}, "on_each_pair's_order": {"agree": 14, "disagree": 1}, "mean_difference": 0.192, "mean_absolute_difference_as_percent_of_the_mean_size": 7.7, "mean_absolute_difference_in_changes_between_members_as_percent_of_their_mean_size": 13.0}, "B2GP-PLYP-D3(BJ) against ωB97M-V": {"on_each_member's_sign": {"agree": 6, "disagree": 0}, "on_each_pair's_order": {"agree": 14, "disagree": 1}, "mean_difference": 0.103, "mean_absolute_difference_as_percent_of_the_mean_size": 5.1, "mean_absolute_difference_in_changes_between_members_as_percent_of_their_mean_size": 11.4}}}]}